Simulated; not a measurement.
{"formula": "Lu5Si3", "space_group": "P6_3/mcm", "property": "relaxed structure and ground state", "method": {"name": "r²SCAN", "program": "ABINIT 10.8.3", "in_general": "The crystal is relaxed with density functional theory in ABINIT, a plane-wave PAW code, using r²SCAN, a meta-GGA functional, with spin. DFT starts from a learned potential's guess (PET-MAD or PET-OMat) where that lies near the starting structure, and from the starting structure too where the guess goes far. A few collinear magnetic orders are tried wherever a moment survives, and the relaxation keeps the starting symmetry unless such an order lowers it. All this is at 0 K, for perfectly ordered crystals, without zero-point energy, spin–orbit coupling, a Hubbard U or long-range dispersion forces. ABINIT's PAW files are the JTH set, which was made with PBE."}, "structure": {"cell": {"a": 8.183, "c": 6.127}, "sites": [["Lu", "4d", "1/3", "2/3", 0], ["Lu", "6g", 0.2417, 0, 0.25], ["Si", "6g", 0.6057, 0, 0.25]], "relaxed_in": "r²SCAN", "starting_structure": "a measured one from the Crystallography Open Database", "before_relaxation": {"space_group": "P6_3/mcm", "cell": {"a": 8.2, "c": 6.142}, "sites": [["Lu", "4d", "1/3", "2/3", 0], ["Lu", "6g", 0.2412, 0, 0.25], ["Si", "6g", 0.6045, 0, 0.25]]}}, "values": {"volume_Å3_per_atom": 22.2, "density_g_per_cm3": 8.97, "formation_energy_eV_per_atom": -0.764, "band_gap_eV": 0.0, "magnetic_order": "none"}, "measured": ["Measured at an unlisted temperature: a = 8.200 Å and c = 6.142 Å (Zeitschrift für Naturforschung B 59, 969, 2004; COD 7222809). The relaxed volume is 0.7% smaller. In the measured cell, the relaxed fractional coordinates put every atom within 0.01 Å of its measured place."], "notes_on_the_results": {"notes": ["Relaxed Lu₅Si₃: space group P6_3/mcm, 16 atoms in the primitive cell, 22.20 Å³ per atom, 8.97 g/cm³", "Neighbours: Lu1 has 6 Si at 2.95 Å and 8 Lu (2 at 3.06 and 6 at 3.52 Å). Lu2 has 5 Si (2 at 2.82, 1 at 2.98 and 2 at 3.31 Å) and 10 Lu (2 at 3.43, 4 at 3.52 and 4 at 3.65 Å). Si has 9 Lu at 2.82 to 3.31 Å. The shortest Si–Si distance is 3.52 Å.", "Formation energy: −0.764 eV per atom, from hcp Lu (space group P6_3/mmc) and Si (space group Fd-3m).", "Magnetism: no moments. No lower state came from starting with parallel spins.", "Band gap (r²SCAN): none, so it is a metal. The density of states at the Fermi level, averaged over about 0.1 eV, is 0.46 per eV per atom."]}, "run_times": {"this_calculation": ["The learned potential PET-MAD, first guess at the structure, which DFT may not use (16 atoms): 11 s on 4 vCPUs (AMD EPYC).", "ABINIT, r²SCAN single point, 4 runs (16 atoms): from 17 min (80 k-points, light settings) to 91 min (3×3×3 k-mesh, spin-polarised, light settings) on 16 vCPUs, summing to 3.5 h.", "The learned potential PET-OMat, finite-difference Hessian to precondition DFT's relaxation (16 atoms): 10 s on 4 vCPUs (AMD EPYC).", "ABINIT, r²SCAN relaxation (16 atoms, 80 k-points, 3 steps): 44 min on 16 vCPUs (Intel Xeon).", "ABINIT, r²SCAN single point with band energies (16 atoms, 175 k-points, bands at 64 k-points): 88 min on 16 vCPUs (AMD EPYC).", "Together these used 91 vCPU-hours."]}}